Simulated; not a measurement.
{"formula": "Sr2Au2Bi", "space_group": "P4/mbm", "property": "orbital make-up of the electronic states", "method": {"name": "r²SCAN+rVV10, with Löwdin's projections of the states", "program": "our DFT code", "known_error": "In our tests on 61 crystals, our DFT code and VASP agreed within 0.05 eV on a centre and 1 point on a share nine times in ten, but another choice of orbitals often changes a share by 10 to 60% of itself, and typically moves a centre by 0.1 eV, or by 0.3 for an early metal's d and 0.7 for a metal's p."}, "notes": ["Our DFT code projects the states on free atoms' orbitals, made orthogonal by Löwdin's method, and our own script averages over energy, so counts and shares are approximate.", "A shell's centre is the mean energy of the middle 80% of its filled states, over all its element's atoms, and its marks are the means around their 10% and 90% points. Its count includes its share of the bonds, so a formally empty shell has one too.", "Energies are from the Fermi level, and states are counted down to −12 eV, or −17 for Bi 6s and Bi 6p. A shell may have gaps between its marks, so its centre is a mean and needn't be a level. Weight in a distant band can pull a mark far out, and the centre too.", "Densities of states are of both spins, and are converged to about 5%, except beside narrow peaks and in dips. Those at the Fermi level are averaged over about 0.1 eV, so beside a steep edge they take in its tail.", "The rest of the states lies in shells that aren't named, such as most elements' outer s, or in no orbital, as between the atoms. Most metals' empty p shells aren't projected on, so their neighbours' counts and shares take in part of that weight.", "The empty d shell of Sr is projected on for the shares, and not for the counts.", "The d shell of Sr is wide enough to take in part of the neighbours' states, so its weight at the Fermi level can be too high.", "These states are calculated without spin–orbit coupling, which would split Au 5d and Bi 6p."], "values": {"filled_shells": {"Au 5d": {"electrons_per_atom": 9.8, "centre_eV": -4.54, "lower_mark_eV": -5.3, "upper_mark_eV": -3.7}, "Bi 6s": {"electrons_per_atom": 1.9, "centre_eV": -10.82, "lower_mark_eV": -11.1, "upper_mark_eV": -7.7}, "Bi 6p": {"electrons_per_atom": 4.1, "centre_eV": -2.13, "lower_mark_eV": -4.7, "upper_mark_eV": -0.5}}, "states_at_the_fermi_level_per_eV_per_atom": 0.42, "mean_states_per_eV_per_atom_in_ranges_from_the_fermi_level": {"−1.5 to 0 eV": 0.42, "−0.3 to 0 eV": 0.46, "0 to 0.3 eV": 0.42, "0 to 1.5 eV": 0.44}, "shares_at_the_fermi_level_percent": {"Sr 4d": 34, "Bi 6p": 33, "Au 5d": 4, "Bi 6s": 1, "the rest": 27}, "states_at_the_fermi_level_per_eV_per_atom_of_its_element": {"Sr 4d": 0.36, "Au 5d": 0.044, "Bi 6s": 0.029, "Bi 6p": 0.7}}, "structure": {"cell": {"a": 8.315, "c": 4.05}, "sites": [["Sr", "4g", 0.1789, 0.6789, 0], ["Au", "4h", 0.3822, 0.8822, 0.5], ["Bi", "2b", 0, 0, 0.5]], "relaxed_in": "r²SCAN+rVV10", "starting_structure": "a calculated one from the Alexandria database"}, "ground_state": {"method": "r²SCAN+rVV10", "program": "our DFT code", "energy_above_hull_meV_per_atom": 77, "magnetic_order": "none"}, "notes_on_the_results": {"notes": ["Within 1.5 eV of the Fermi level the density of states, per eV and atom and averaged over about 0.1 eV, is highest (0.62) at +1.20 eV. Within 1.5 eV of the Fermi level it is lowest (0.31) at −0.75 eV.", "The remaining notes are on the crystal's structure and ground state.", "Another structure of this formula, one from OQMD in space group Cmmm, lies 65 meV per atom below the crystal."]}, "run_times": {"this_property": ["Our DFT code, r²SCAN+rVV10 single point with density of states, 2 runs (10 atoms, 225 k-points, 1,024-point k-mesh for the density of states): 13 to 32 s each on 16 vCPUs.", "Of these, the runs added for the analysis of the shells (methods run: r²SCAN+rVV10) used 3.5 vCPU-minutes.", "Of these, the runs added for the analysis of the Fermi level (methods run: r²SCAN+rVV10) used 8.5 vCPU-minutes.", "A calculation may also rest on runs that weren't added for it."]}}